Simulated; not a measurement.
{"material": "amorphous Tb₀.₆Si₀.₄O₁.₇ on 4H-SiC", "family": "amorphous insulators on GaN and silicon carbide", "design": {"channel": "4H-SiC", "host": "Tb", "guest": "Si", "share": 0.4, "nitrogen": 0}, "what": "one cell of amorphous Tb₀.₆Si₀.₄O₁.₇", "formula": "Tb24O68Si16", "method": "Quenched from the melt with the learned potential PET-MAD, which also gave the vibrations, and relaxed with its cell in r²SCAN (our DFT code). The gap with vibrations is from one snapshot, so its difference from the gap at rest is noisy. A gap is at Γ. It passes over one filled level for every 20 anions, and up to as many empty ones that are spread over fewer than ten atoms. The optical permittivity is from r²SCAN in VASP.", "check_against_measurements": {"summary": "Barriers for holes were compared with 18 photoemission values from three groups, mostly of simple oxides on GaN. A change of insulator within one group's values was 0.63 eV off, against 1.03 eV for predicting no change, but among the metal oxides alone it was hardly better than predicting no change. Barriers for electrons failed the same check (1.6 eV off, no better than no change), and oxynitrides, the interface's own dipole and the other properties are unchecked.", "properties": {"barrier for holes": {"bar": "missed, with an error in a change of 0.63 eV, where 0.5 was allowed and predicting no change gives 1.03", "least_change_taken_as_resolved": "0.65 eV"}}, "failed": {"barrier for electrons": "an error in a change of 1.63 eV, against a bar of 0.50 and 1.60 for predicting no change"}}, "known_limit": "Against 12 measured cases on GaN and SiC, ten of this method's conduction edges were within about 0.8 eV, as often high as low. MgO's was about 3 eV too low, and that of an oxide of Al and Ti 1.5 eV too high. So a change in the barrier for electrons between insulators was no better than predicting none. Where our DFT code holds a lanthanide's 4f shell in the core, it uses pslibrary's PAW files with an added f projector. That projector was set by agreement with VASP, so a repeat in VASP isn't wholly independent.", "caveats": ["The learned potential treated Tb as Y. DFT has Tb with its 4f shell in the core, so the edges leave out any 4f levels.", "By our own rule, a cell is partly crystallised if its cations' strongest Bragg peak is over half a perfect crystal's. Glassy ones have 0.15 to 0.4 of it, and some lie between.", "The hybrid's gaps of these glasses can miss those of real films by about 2 eV either way. Silica's is 9.9 eV against a measured 8.9 (Afanas'ev and Stesmans, 2000), and MgO's barriers on GaN are 2.3 eV for holes and 0.1 for electrons, against a measured 1.2 and 2.8 (Supardan and colleagues, 2019)."], "quench_ps": 14.1, "partly_crystallised": false, "density_g_cm3": 5.905, "optical_permittivity_zz": 3.189, "gap_ev": {"r2scan": 4.585, "hse06": 5.624, "dielectric_dependent_pbe0": 6.961, "dielectric_dependent_pbe0_with_vibrations": 6.717}, "cations": {"Si": {"anions_around": 4.0, "median_bond_angstrom": 1.631}, "Tb": {"anions_around": 6.75, "median_bond_angstrom": 2.339}}, "largest_force_left_ev_angstrom": 0.043, "structure_from_learned_potential": {"lattice_angstrom": [[11.462, 0.0, 0.0], [0.0, 11.462, 0.0], [0.0, 0.0, 11.462]], "sites_fractional": [["O", 0.9368, 0.3078, 0.2526], ["Si", 0.161, 0.2802, 0.4564], ["O", 0.2058, 0.6241, 0.0262], ["O", 0.0387, 0.7072, 0.7655], ["Tb", 0.0929, 0.3633, 0.8603], ["Si", 0.3076, 0.696, 0.4708], ["O", 0.5727, 0.4964, 0.9026], ["O", 0.8656, 0.8024, 0.6479], ["Si", 0.3454, 0.8635, 0.9026], ["O", 0.6999, 0.6796, 0.1169], ["O", 0.0673, 0.5444, 0.2022], ["Tb", 0.6158, 0.5413, 0.5677], ["Tb", 0.5473, 0.3995, 0.0736], ["O", 0.4222, 0.0741, 0.127], ["O", 0.9391, 0.2535, 0.9986], ["O", 0.9805, 0.8786, 0.3888], ["Tb", 0.9363, 0.4659, 0.3596], ["Tb", 0.1126, 0.5399, 0.6061], ["O", 0.36, 0.2123, 0.7309], ["O", 0.8025, 0.1205, 0.8877], ["O", 0.7539, 0.8804, 0.381], ["O", 0.6566, 0.3408, 0.6236], ["O", 0.8883, 0.9221, 0.1859], ["O", 0.4433, 0.4144, 0.6676], ["O", 0.5903, 0.1148, 0.2798], ["Si", 0.328, 0.3349, 0.6603], ["Tb", 0.8573, 0.713, 0.4681], ["O", 0.2581, 0.7005, 0.6076], ["O", 0.7024, 0.4517, 0.2013], ["O", 0.8194, 0.4983, 0.5116], ["O", 0.8316, 0.623, 0.2976], ["O", 0.2657, 0.9297, 0.9989], ["O", 0.772, 0.0697, 0.6564], ["Tb", 0.3524, 0.1346, 0.9423], ["Tb", 0.7614, 0.2392, 0.242], ["Tb", 0.7458, 0.8325, 0.0182], ["O", 0.0067, 0.9271, 0.7999], ["O", 0.6808, 0.712, 0.5286], ["O", 0.1664, 0.3907, 0.0586], ["O", 0.3042, 0.0404, 0.3531], ["Tb", 0.4305, 0.5189, 0.3101], ["O", 0.2479, 0.8167, 0.8033], ["Si", 0.7156, 0.0635, 0.7867], ["Tb", 0.0861, 0.811, 0.9496], ["O", 0.7329, 0.5353, 0.7375], ["O", 0.6457, 0.9807, 0.0911], ["O", 0.3144, 0.7249, 0.196], ["O", 0.7082, 0.2587, 0.0574], ["Tb", 0.0848, 0.2447, 0.1585], ["Si", 0.341, 0.6593, 0.0733], ["O", 0.0198, 0.9861, 0.0175], ["Tb", 0.307, 0.9238, 0.2029], ["Tb", 0.6992, 0.0641, 0.4805], ["Si", 0.1108, 0.519, 0.0703], ["O", 0.547, 0.6558, 0.7221], ["O", 0.259, 0.5791, 0.4071], ["Tb", 0.6656, 0.8108, 0.6916], ["Tb", 0.1223, 0.6972, 0.2983], ["O", 0.4462, 0.3496, 0.2289], ["Si", 0.7104, 0.5932, 0.2259], ["O", 0.4965, 0.9035, 0.2499], ["O", 0.5972, 0.6228, 0.3122], ["Tb", 0.15, 0.9893, 0.4479], ["Tb", 0.5572, 0.3235, 0.7967], ["O", 0.4605, 0.282, 0.9548], ["O", 0.7635, 0.338, 0.8496], ["O", 0.5727, 0.932, 0.5609], ["Tb", 0.8507, 0.3662, 0.6697], ["Si", 0.8031, 0.2516, 0.9534], ["O", 0.9854, 0.2519, 0.753], ["O", 0.7041, 0.702, 0.8739], ["Si", 0.8691, 0.9434, 0.326], ["O", 0.9155, 0.7558, 0.9727], ["O", 0.1111, 0.1583, 0.5021], ["O", 0.0728, 0.3885, 0.4871], ["Tb", 0.0057, 0.1047, 0.8651], ["Si", 0.2308, 0.8315, 0.662], ["Tb", 0.5724, 0.8009, 0.3938], ["Si", 0.6285, 0.5941, 0.8206], ["Si", 0.6024, 0.2999, 0.4997], ["Si", 0.548, 0.0198, 0.1802], ["O", 0.5339, 0.4085, 0.442], ["O", 0.7033, 0.9313, 0.8335], ["O", 0.2169, 0.4062, 0.714], ["O", 0.2013, 0.2764, 0.319], ["Si", 0.0258, 0.9536, 0.1519], ["O", 0.4227, 0.9607, 0.838], ["O", 0.8453, 0.0794, 0.3487], ["Tb", 0.4488, 0.0525, 0.6563], ["O", 0.3944, 0.7463, 0.9693], ["O", 0.522, 0.1805, 0.511], ["O", 0.5899, 0.1294, 0.7773], ["O", 0.1698, 0.186, 0.9353], ["Si", 0.9908, 0.8267, 0.7051], ["O", 0.292, 0.3025, 0.5217], ["O", 0.4456, 0.6804, 0.4709], ["O", 0.0283, 0.6276, 0.4525], ["O", 0.1055, 0.8357, 0.1612], ["Tb", 0.4007, 0.202, 0.3346], ["O", 0.2992, 0.9395, 0.608], ["O", 0.7162, 0.2569, 0.4279], ["Tb", 0.8895, 0.6087, 0.8542], ["O", 0.9844, 0.4861, 0.7318], ["O", 0.0132, 0.5196, 0.9682], ["O", 0.0903, 0.052, 0.2292], ["O", 0.2478, 0.8076, 0.4047], ["O", 0.0973, 0.8584, 0.6115], ["O", 0.4224, 0.5516, 0.1076]]}, "structure_after_r2scan": {"lattice_angstrom": [[11.327, 0.09, -0.262], [0.09, 11.587, 0.301], [-0.262, 0.301, 11.481]], "sites_fractional": [["O", 0.9374, 0.303, 0.2525], ["Si", 0.1636, 0.2775, 0.4614], ["O", 0.1992, 0.6286, 0.0285], ["O", 0.0377, 0.721, 0.7835], ["Tb", 0.0973, 0.3707, 0.867], ["Si", 0.3052, 0.6908, 0.4734], ["O", 0.5764, 0.4959, 0.9025], ["O", 0.8641, 0.8064, 0.6476], ["Si", 0.3442, 0.8664, 0.9012], ["O", 0.6771, 0.6817, 0.1115], ["O", 0.0621, 0.5447, 0.2017], ["Tb", 0.5997, 0.5432, 0.5692], ["Tb", 0.5531, 0.4033, 0.0756], ["O", 0.4202, 0.0801, 0.1315], ["O", 0.9513, 0.2492, 0.9989], ["O", 0.9823, 0.8633, 0.3857], ["Tb", 0.9137, 0.4651, 0.3478], ["Tb", 0.1247, 0.514, 0.5874], ["O", 0.3677, 0.2161, 0.7321], ["O", 0.8071, 0.1233, 0.8888], ["O", 0.7499, 0.8773, 0.3818], ["O", 0.6577, 0.3339, 0.6207], ["O", 0.8813, 0.9254, 0.1859], ["O", 0.4491, 0.4218, 0.6724], ["O", 0.5973, 0.0962, 0.2813], ["Si", 0.3323, 0.3445, 0.6723], ["Tb", 0.8526, 0.7019, 0.4764], ["O", 0.2584, 0.6961, 0.6084], ["O", 0.7146, 0.4611, 0.2131], ["O", 0.8073, 0.5025, 0.5049], ["O", 0.8263, 0.6407, 0.2941], ["O", 0.2652, 0.9327, 0.9926], ["O", 0.7742, 0.0701, 0.6606], ["Tb", 0.3634, 0.1367, 0.9374], ["Tb", 0.7673, 0.226, 0.2447], ["Tb", 0.7433, 0.8311, 0.0174], ["O", 0.0088, 0.9381, 0.7906], ["O", 0.6748, 0.7127, 0.5353], ["O", 0.1721, 0.3954, 0.0701], ["O", 0.3059, 0.0289, 0.3444], ["Tb", 0.4234, 0.5184, 0.3058], ["O", 0.25, 0.8162, 0.8016], ["Si", 0.7197, 0.0632, 0.7893], ["Tb", 0.083, 0.8166, 0.9516], ["O", 0.7255, 0.5373, 0.7361], ["O", 0.6422, 0.987, 0.0812], ["O", 0.3176, 0.7139, 0.2001], ["O", 0.7204, 0.2622, 0.057], ["Tb", 0.0865, 0.2467, 0.1644], ["Si", 0.3385, 0.659, 0.0751], ["O", 0.0095, 0.9879, 0.0141], ["Tb", 0.3042, 0.9149, 0.1986], ["Tb", 0.7011, 0.061, 0.4819], ["Si", 0.1088, 0.5206, 0.0743], ["O", 0.5381, 0.6637, 0.7224], ["O", 0.2514, 0.577, 0.4149], ["Tb", 0.6644, 0.8127, 0.6926], ["Tb", 0.1065, 0.6958, 0.3008], ["O", 0.4567, 0.348, 0.2298], ["Si", 0.7016, 0.6024, 0.2279], ["O", 0.4985, 0.894, 0.2344], ["O", 0.5907, 0.6248, 0.3144], ["Tb", 0.151, 0.9858, 0.4391], ["Tb", 0.5711, 0.3236, 0.8012], ["O", 0.4729, 0.2818, 0.9577], ["O", 0.7733, 0.3412, 0.8484], ["O", 0.5689, 0.9361, 0.5579], ["Tb", 0.8513, 0.3788, 0.6671], ["Si", 0.8125, 0.2502, 0.9543], ["O", 0.9922, 0.2652, 0.7503], ["O", 0.705, 0.6994, 0.8723], ["Si", 0.8669, 0.9345, 0.3276], ["O", 0.9149, 0.7521, 0.982], ["O", 0.1388, 0.1499, 0.5135], ["O", 0.056, 0.3718, 0.4775], ["Tb", 0.016, 0.1107, 0.8589], ["Si", 0.2331, 0.825, 0.6596], ["Tb", 0.5634, 0.8027, 0.3979], ["Si", 0.6254, 0.5963, 0.8196], ["Si", 0.6014, 0.3005, 0.4954], ["Si", 0.5499, 0.0144, 0.1751], ["O", 0.5284, 0.4127, 0.4427], ["O", 0.709, 0.9302, 0.8359], ["O", 0.2296, 0.4116, 0.7374], ["O", 0.2102, 0.2726, 0.3283], ["Si", 0.0184, 0.9564, 0.15], ["O", 0.4238, 0.9612, 0.8365], ["O", 0.8528, 0.0693, 0.3555], ["Tb", 0.4452, 0.0554, 0.6527], ["O", 0.3933, 0.7496, 0.9762], ["O", 0.5187, 0.1825, 0.5014], ["O", 0.5911, 0.1281, 0.7767], ["O", 0.1798, 0.1917, 0.9327], ["Si", 0.9916, 0.8344, 0.7055], ["O", 0.2756, 0.3357, 0.5379], ["O", 0.4445, 0.6711, 0.4738], ["O", 0.0199, 0.6119, 0.448], ["O", 0.1048, 0.8415, 0.163], ["Tb", 0.4085, 0.1872, 0.3152], ["O", 0.3025, 0.9305, 0.6017], ["O", 0.7124, 0.2566, 0.4226], ["Tb", 0.8923, 0.6154, 0.8493], ["O", 0.9902, 0.5006, 0.7209], ["O", 0.0082, 0.5149, 0.9704], ["O", 0.0816, 0.0518, 0.2284], ["O", 0.2471, 0.8028, 0.399], ["O", 0.0957, 0.8548, 0.6094], ["O", 0.4199, 0.5472, 0.1047]]}, "run_times": ["r²SCAN and HSE06 on the channel's crystal in our DFT code (8 atoms): 8 s on 16 vCPUs (Intel Xeon).", "melt, quench and vibrations of the glass with PET-MAD, 6 runs (108 atoms): 1,714 to 2,424 s each on 4 vCPUs (AMD EPYC).", "r²SCAN relaxation of the glass in our DFT code, 6 runs (108 atoms): 284 to 584 s each on 16 vCPUs (Intel Xeon).", "levels of the glass in our DFT code, once with HSE06 and twice with dielectric-dependent PBE0, 6 runs (108 atoms): 328 to 396 s each on 16 vCPUs (Intel Xeon).", "melt and quench of the insulator on the channel with PET-MAD, 10 runs (280 atoms): 717 to 1,621 s each on 16 vCPUs (AMD EPYC, Intel Xeon).", "r²SCAN relaxation of the stack in our DFT code, 10 runs (376 atoms): 238 to 366 s each on 16 vCPUs (Intel Xeon)."]}